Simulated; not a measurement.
{"formula": "Sr5Ag2Zn", "space_group": "I4/mcm", "property": "surface energy and work function", "of": {"face": "(1 1 0)", "termination": "half a plane of Sr2Zn2, with 2 Sr at 0.95 Å beneath it as cut"}, "method": {"name": "r²SCAN on a slab", "program": "dft", "known_error": "In our r²SCAN tests on four faces of Fe and Ni, work functions were 0.25 to 1.0 eV too low, and Fe's mean surface energy matched measurement; other magnets' are untested."}, "notes": ["The slab was started in the crystal's magnetic order, and no other was tried at the face.", "The surface stress is rough: in our test on one face of a metal, it went from 0.8 to 1.9 N/m with the mesh and the thickness.", "The cut leaves half of one plane on each side, and a face that ends in a whole plane can have very different values.", "The slab is bare and stoichiometric. A learned potential (PET-OMat) chose its cut and starting positions, from which r²SCAN relaxed it. A reconstruction may have been missed, and no other thickness was tried."], "caution": "The crystal's structure or ground state is in some doubt; see the notes after the results.", "structure": {"cell": {"a": 8.498, "c": 15.936}, "sites": [["Sr", "4c", 0, 0, 0], ["Sr", "16l", 0.1706, 0.6706, 0.1437], ["Ag", "8h", 0.3807, 0.8807, 0], ["Zn", "4a", 0, 0, 0.25]], "relaxed_in": "r²SCAN", "starting_structure": "a calculated one from the Alexandria database", "slab": {"atoms": 32, "thickness_A": 12.0, "surface_cell": {"a": 9.98, "b": 9.98, "gamma": 106.0}}}, "values": {"surface_energy_J_per_m2": 0.57, "work_function_eV": 2.56, "tensile_surface_stress_averaged_over_directions_N_per_m": 0.3, "outer_atoms_move_out_from_slab_middle_A": {"Sr": 0.18, "Zn": -0.49}}, "ground_state": {"method": "r²SCAN", "program": "dft", "energy_above_hull_meV_per_atom": 3, "magnetic_order": "ferrimagnetic", "kind_of_order_is_decided_in_this_method": false}, "notes_on_the_results": {"notes": ["The cut breaks 10.4 Sr–Sr (3.89 to 3.90 Å), 10.4 Sr–Zn (3.58 to 3.98 Å) and 8.4 Sr–Ag (3.39 to 3.41 Å) bonds per nm², for the two new faces together.", "Another cut of this face gives 0.57 J/m², as the mean of its two sides.", "The remaining notes are on the crystal's structure and ground state.", "The magnetic order is undecided, since a rougher run with opposed spins, which are slight within the atomic spheres, ended near or below parallel spins and wasn't followed up. DFT often gives a metal weak moments that the real one lacks, so this one's may not be real."]}, "run_times": {"this_property": ["The learned potential PET-OMat, first guess at the structure, which DFT may not use (16 atoms): 6 s on 4 vCPUs (Intel Xeon).", "The learned potential PET-OMat, screening and relaxations of candidate slabs, 3 runs (at most 96 atoms): from 61 s (1 face) to 5.1 min (13 faces) on 16 vCPUs, summing to 7.2 min.", "r²SCAN relaxation in a fixed cell, 7 runs (spin-polarised, cell with vacuum): from 1.7 min (32 atoms, 25 k-points, 6 steps) to 24 min (64 atoms, 12 k-points, 9 steps) on 16 vCPUs, summing to 54 min.", "r²SCAN single point, 9 runs (spin-polarised): from 2.1 min (16 atoms, 396 k-points) to 26 min (64 atoms, 24 k-points, cell with vacuum) on 16 vCPUs, summing to 72 min.", "Together these used 35 vCPU-hours.", "These runs were for 6 cuts of its faces together."]}}